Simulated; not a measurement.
{"formula": "Ni3Al", "space_group": "Pm-3m", "property": "the elastic constants, and the bulk, shear and Young's moduli, in HSE06+D3", "method": {"name": "small strains in HSE06, starting from the crystal as relaxed in HSE06+D3", "program": "dft", "run_in": "HSE06+D3", "in_general": "The crystal is relaxed in HSE06, with D3 dispersion if its ground state is in HSE06+D3 or has layers, chains or molecules, and strained slightly along each independent direction, in its magnetic order. Each cell's atoms are relaxed on a coarse k-mesh, and r²SCAN's change of stress on a fine one corrects for that, except in magnetic, correlated or nearly gapless insulators. The moduli are Hill's means at 0 K. The DFT code relaxes the crystal and each strained cell's atoms, and gives the stresses. Our own scripts combine them and fit the constants."}, "caution": "Some of these results are doubtful; see the notes after them.", "values": {"bulk_modulus_in_HSE06+D3_in_GPa": 205, "shear_modulus_in_HSE06+D3_in_GPa": 104, "Young's_modulus_in_HSE06+D3_in_GPa": 266}, "structure": {"cell": {"a": 3.489}, "sites": [["Ni", "3c", 0, 0.5, 0.5], ["Al", "1a", 0, 0, 0]], "relaxed_in": "HSE06+D3", "starting_structure": "a calculated one from the Materials Project"}, "notes_on_the_results": {"notes": ["The DFT code strained the relaxed crystal in HSE06+D3. Its largest moment is 0.55 μB. Its stresses are corrected for a coarse k-mesh by runs of r²SCAN+rVV10. r²SCAN+rVV10 has next to no gap there, so a second coarse mesh checks that correction. HSE06 is poor for d metals. In a magnetic alloy or element, HSE06+D3 has several states of the d orbitals, and one of lower symmetry may lie below this one. In our tests in HSE06 one did in four of eight such metals, by 0.04 to 0.21 eV per atom.", "Elastic constants in GPa (atoms relaxed under strains of about 2%): C₁₁ = 274, C₁₂ = 170, C₄₄ = 164.", "A polycrystal, by Hill's mean: bulk modulus 205 GPa, shear modulus 104 GPa, Young's modulus 266 GPa, Poisson's ratio 0.28. The crystal is so anisotropic that the mean is only a rough guide, since Reuss's and Voigt's bounds put the shear modulus between 88.1 and 119 GPa.", "With 686 k-points on the coarse mesh in place of 500, the bulk and shear moduli are 203 and 103 GPa, and single strains' stiffnesses move by up to 1%.", "Held at HSE06+D3's lattice and not its own, and with its atoms relaxed, r²SCAN+rVV10 gives a bulk modulus of 231 GPa and a shear modulus of 112 GPa."], "on_the_method": {"caveats": ["The DFT code strained the relaxed crystal in HSE06+D3. Its largest moment is 0.55 μB. Its stresses are corrected for a coarse k-mesh by runs of r²SCAN+rVV10.", "With 686 k-points on the coarse mesh in place of 500, the bulk and shear moduli are 203 and 103 GPa, and single strains' stiffnesses move by up to 1%.", "r²SCAN+rVV10 has next to no gap there, so a second coarse mesh checks that correction. HSE06 is poor for d metals. In a magnetic alloy or element, HSE06+D3 has several states of the d orbitals, and one of lower symmetry may lie below this one. In our tests in HSE06 one did in four of eight such metals, by 0.04 to 0.21 eV per atom."]}}, "run_times": {"this_calculation": ["r²SCAN+rVV10 relaxation in a fixed cell for the elastic constants, 6 runs (4 atoms, 21×21×21 k-mesh, spin-polarised, 1 step): 12 s to 3.2 min each on 16 vCPUs, summing to 6.3 min.", "HSE06+D3 relaxation in a fixed cell for the elastic constants, 3 runs (4 atoms, 500 k-points, spin-polarised, 1 step): 1.9 to 4.0 min each on 16 vCPUs, summing to 8.4 min.", "r²SCAN+rVV10 single point for the elastic constants, 12 runs (4 atoms, spin-polarised): from 23 s (500 k-points) to 97 s (21×21×21 k-mesh) on 4 vCPUs (Intel Xeon), summing to 11 min.", "r²SCAN+rVV10 single point for the elastic constants, 4 runs (4 atoms, 21×21×21 k-mesh, spin-polarised): 36 to 63 s each on 16 vCPUs, summing to 3.2 min.", "HSE06+D3 single point for the elastic constants, 2 runs (4 atoms, 686 k-points, spin-polarised): 3.0 to 6.0 min each on 16 vCPUs.", "Together these used 7.9 vCPU-hours."]}}